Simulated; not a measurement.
{"formula": "Cu2CdGeS4", "space_group": "Pmn2_1", "property": "relaxed structure and ground state", "method": {"name": "BEEF-vdW", "program": "VASP 6.6.1", "in_general": "The crystal is relaxed with density functional theory in VASP, a plane-wave PAW code, using BEEF-vdW, a nonlocal van der Waals functional that was trained on molecules, solids and surfaces, with spin. DFT starts from a learned potential's guess (PET-MAD or PET-OMat) where that lies near the starting structure, and from the starting structure too where the guess goes far. A few collinear magnetic orders are tried wherever a moment survives, and the relaxation keeps the starting symmetry unless such an order lowers it. All this is at 0 K, for perfectly ordered crystals, without zero-point energy, spin–orbit coupling or a Hubbard U. VASP gives the energies, forces and stresses, and our own optimiser moves the atoms and the cell, with the stress corrected for the finite cutoff."}, "structure": {"cell": {"a": 7.829, "b": 6.666, "c": 6.402}, "sites": [["Cu", "4b", 0.2481, 0.1731, 0], ["Cd", "2a", 0, 0.3433, 0.4972], ["Ge", "2a", 0, 0.6773, 0.9958], ["S", "2a", 0, 0.347, 0.9009], ["S", "2a", 0, 0.7034, 0.3518], ["S", "4b", 0.2303, 0.8441, 0.8645]], "relaxed_in": "BEEF-vdW", "starting_structure": "a measured one from the Crystallography Open Database", "before_relaxation": {"space_group": "Pmn2_1", "cell": {"a": 7.692, "b": 6.555, "c": 6.299}, "sites": [["Cu", "4b", 0.248, 0.176, 0], ["Cd", "2a", 0, 0.348, 0.495], ["Ge", "2a", 0, 0.679, 0.99], ["S", "2a", 0, 0.351, 0.894], ["S", "2a", 0, 0.699, 0.338], ["S", "4b", 0.226, 0.844, 0.859]]}}, "values": {"volume_Å3_per_atom": 20.88, "density_g_per_cm3": 4.38, "formation_energy_eV_per_atom": -0.418, "band_gap_eV": 0.36, "least_direct_gap_eV": 0.36, "magnetic_order": "none"}, "measured": ["Measured at an unlisted temperature: a = 7.692 Å, b = 6.555 Å and c = 6.299 Å (Parthé et al., Acta Crystallographica B 25, 1164, 1969; COD 2107119). The relaxed volume is 5.2% larger. In the measured cell, the relaxed fractional coordinates put every atom within 0.07 Å of its measured place."], "notes_on_the_results": {"notes": ["Relaxed Cu₂CdGeS₄: space group Pmn2_1, 16 atoms in the primitive cell, 20.88 Å³ per atom, 4.38 g/cm³", "Neighbours: Cu has 4 S (2 at 2.34, 1 at 2.35 and 1 at 2.36 Å) [CuS₄ tetrahedron, angles 103 to 114°]. Cd has 4 S (1 at 2.57, 1 at 2.58 and 2 at 2.60 Å) [CdS₄ tetrahedron]. Ge has 4 S (3 at 2.28 and 1 at 2.29 Å) [GeS₄ tetrahedron, angles 105 to 112°]. S1 has 1 Ge at 2.28 Å, 2 Cu at 2.35 Å and 1 Cd at 2.58 Å. S2 has 1 Ge at 2.29 Å, 2 Cu at 2.34 Å and 1 Cd at 2.57 Å. S3 has 1 Ge at 2.28 Å, 2 Cu at 2.34 and 2.36 Å and 1 Cd at 2.60 Å. The shortest Cu–Cd distance is 3.78 Å, Cu–Ge 3.83 Å, Cu–Cu 3.89 Å and Cd–Ge 3.89 Å.", "Formation energy: −0.418 eV per atom, from fcc Cu (space group Fm-3m), hcp Cd (space group P6_3/mmc), Ge (space group Fd-3m) and orthorhombic S₈ (space group Fddd).", "Magnetism: no moments survive from a start with parallel spins.", "Band gap (BEEF-vdW): 0.36 eV, direct, at Γ."]}, "run_times": {"this_calculation": ["VASP, BEEF-vdW single point, 3 runs (16 atoms): from 1.8 min (64 k-points) to 2.3 min (3×3×3 k-mesh, spin-polarised, light settings) on 32 vCPUs (AMD EPYC), summing to 5.9 min.", "The learned potential PET-OMat, finite-difference Hessian to precondition DFT's relaxation (16 atoms): 9 s on 4 vCPUs (Intel Xeon).", "VASP, BEEF-vdW relaxation (16 atoms, 36 k-points, 3 steps): 2.8 min on 32 vCPUs (AMD EPYC).", "VASP, BEEF-vdW single point with band energies (16 atoms, 72 k-points, bands at 109 k-points): 4.8 min on 32 vCPUs (AMD EPYC).", "Together these used 7.3 vCPU-hours."]}}